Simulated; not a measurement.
{"formula": "Tl", "space_group": "Im-3m", "property": "relaxed structure and formation energy", "method": {"name": "r²SCAN", "program": "dft", "known_error": "On elements in our tests, it missed measured volumes by 1.5% on average. Its competing phases and elements may have used one too. Put on one zero, their energies agreed within 0.13 meV per atom in nine of ten, but about one magnetic run in fifty ended in another state."}, "notes": ["A learned potential took the relaxation's first steps, and DFT finished it. No distortion of lower symmetry was looked for, except any that an order of spins or orbitals brings, so the crystal may be unstable against one.", "The values with spin–orbit coupling rest on a further run, with no atom moved. All the others leave it out.", "The hull is built from a list of measured and predicted phases of these elements, in the same method. Most of those were relaxed by a learned potential and then loosely by DFT, which in a few left the potential's cell as it was.", "Without spin–orbit coupling, which lowers free atoms of Tl, Pb, Bi and Po, the cohesive energy is too high.", "The states at the Fermi level are averaged over about 0.1 eV.", "The formation energy is relative to hcp Tl."], "structure": {"cell": {"a": 3.919}, "sites": [["Tl", "2a", 0, 0, 0]], "relaxed_in": "r²SCAN", "before_relaxation": {"source": "a calculated one from the Materials Project", "space_group": "Im-3m", "cell": {"a": 3.912}, "sites": [["Tl", "2a", 0, 0, 0]]}}, "values": {"formation_energy_eV_per_atom": 0.005, "energy_above_hull_meV_per_atom": 5, "cohesive_energy_eV_per_atom": 2.08, "band_gap_eV": 0.0, "states_at_fermi_level_per_eV_per_atom": 0.44, "unenhanced_sommerfeld_coefficient_mJ_per_K2_per_mol_of_atoms": 1.05, "density_g_per_cm3": 11.28, "volume_Å3_per_atom": 30.09, "magnetic_order": "none", "formation_energy_with_spin_orbit_eV_per_atom": 0.005, "band_gap_with_spin_orbit_eV": 0.0, "states_at_fermi_level_with_spin_orbit_per_eV_per_atom": 0.46, "dimensions_of_bonding": 3, "is_polar": false, "nearest_neighbours_Å": {"Tl–Tl": 3.39}, "neighbours": {"Tl": "8 Tl at 3.39 Å [cube]"}}, "measured": ["The measured melting point is 577 K (quoted by Burkov et al., 2023).", "The measured elastic constants are C₁₁ = 43 GPa, C₁₂ = 39 GPa and C₄₄ = 12 GPa, at 523 K, by inelastic neutron scattering (quoted by Brubaker et al., arXiv:1909.02672, 2019).", "Measured on Tl (α, A3, P63/mmc): Sommerfeld coefficient 1.47 mJ/(K²·mol of atoms).", "Measured on Tl (hexagonal): band gap 0 eV (metallic, no gap).", "Measured on Tl (P63/mmc): band gap 0 eV (a metal, no gap).", "Measured on Tl (hcp, P63/mmc): cohesive energy 1.89 eV per atom (atomisation energy).", "Measured on Tl (hcp, P63/mmc): cohesive energy 43 kcal/mol, or 1.86 eV per atom (heat of sublimation).", "Measured on Tl (P63/mmc): cohesive energy 182 kJ/mol (0 K).", "Measured: density 11.75 g/cm³ (β, bcc, high-temperature phase, actual measurement temperature unclear).", "Measured: density 11.54 g/cm³ (β).", "Measured: volume 29.25 Å³/atom (diffraction)."], "notes_on_the_results": {"notes": ["Another structure of this formula, a measured one (COD 9008519) in space group P6_3/mmc, lies 5 meV per atom below the crystal, which counts as a tie, and has nearly the same volume.", "The relaxed crystal is itself among the listed phases, one from the Materials Project, and the Materials Project or the COD lists a sample in its space group.", "No moments survive from a start with parallel spins."]}, "run_times": {"relaxation_and_ground_state": ["r²SCAN single point (1 atom, 7×7×7 k-mesh, spin-polarised): 5 s on 4 vCPUs (AMD EPYC).", "r²SCAN relaxation, 2 runs (1 atom): 5 s (20×20×20 k-mesh, 4 steps) and 8 s (15×15×15 k-mesh, 5 steps) on 4 vCPUs (AMD EPYC).", "r²SCAN single point with band energies (1 atom, 12×12×12 k-mesh, bands at 232 k-points): 5 s on 4 vCPUs (AMD EPYC).", "r²SCAN single point with density of states (1 atom, 17×17×17 k-mesh): 5 s on 4 vCPUs (AMD EPYC).", "r²SCAN+SOC single point with density of states (1 atom, 17×17×17 k-mesh): 7 s on 4 vCPUs (AMD EPYC).", "Together these used 2.3 vCPU-minutes."]}}